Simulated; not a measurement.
{"formula": "Nb4AgGaC2", "space_group": "P-6m2", "property": "electric field gradients and quadrupole couplings", "method": {"name": "r²SCAN", "program": "dft", "known_error": "In our tests on 74 crystals, 83 quadrupole couplings of various elements lay typically 10% from the measured ones, and within 25% four times in five, though small ones can be far off."}, "notes": ["The gradients are for atoms at rest. Vzz is the tensor's principal value of largest size. A coupling is the size of eQVzz/h, for the isotope's tabulated quadrupole moment Q (Stone, IAEA, INDC(NDS)-0833, 2021). A site's number counts its element's sites in the structure's order.", "At Nb1, Nb2, Ag and C, a coarser mesh of k-points may change the gradient by up to a quarter, or by 0.04 × 10²¹ V/m² where it is small."], "values": {"sites": {"Nb1": {"Vzz_1e21_V_per_m2": 2.53, "asymmetry": 0.0, "isotope": "93Nb", "quadrupole_coupling_size_MHz": 19.6, "highest_NQR_line_MHz": 3.26}, "Nb2": {"Vzz_1e21_V_per_m2": 6.4, "asymmetry": 0.0, "isotope": "93Nb", "quadrupole_coupling_size_MHz": 49.6, "highest_NQR_line_MHz": 8.26}, "Ag": {"Vzz_1e21_V_per_m2": -11.0, "asymmetry": 0.0}, "Ga": {"Vzz_1e21_V_per_m2": -14.3, "asymmetry": 0.0, "Vzz_axis": "along c", "isotope": "69Ga", "quadrupole_coupling_size_MHz": 59.0, "highest_NQR_line_MHz": 29.5}, "C": {"Vzz_1e21_V_per_m2": 0.06, "asymmetry": 0.0}}}, "structure": {"cell": {"a": 3.139, "c": 13.901}, "sites": [["Nb", "2g", 0, 0, 0.3435], ["Nb", "2h", "1/3", "2/3", 0.1704], ["Ag", "1a", 0, 0, 0], ["Ga", "1d", "1/3", "2/3", 0.5], ["C", "2i", "2/3", "1/3", 0.2549]], "relaxed_in": "r²SCAN", "starting_structure": "a calculated one from the Open Quantum Materials Database"}, "ground_state": {"method": "r²SCAN", "program": "dft", "energy_above_hull_meV_per_atom": 106, "magnetic_order": "none"}, "notes_on_the_results": {"notes": ["By Löwdin's projections, Ga's p orbital along the axis of Vzz holds 0.98 electrons, and the two across it 0.63 each on average. These counts move charge from anions to cations, so they compare only between sites with like neighbours, and to about 0.03 electron. In our tests such counts followed large changes of a gradient, but not always those of about 10%."]}, "run_times": {"this_property": ["r²SCAN single point with electric field gradients (8 atoms, 4,056 k-points): 15 s on 16 vCPUs (AMD EPYC).", "r²SCAN single point with electric field gradients (8 atoms, 2,000 k-points): 33 s on 4 vCPUs (Intel Xeon).", "r²SCAN single point (8 atoms, 1,024 k-points): 30 s on 4 vCPUs (AMD EPYC).", "Together these used 8.2 vCPU-minutes."]}}